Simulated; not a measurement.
{"material": "amorphous SiO₂/largely crystalline HfO₂ with an oxide layer of 50% Ga and 50% Li", "family": "dipole layers between amorphous silica and largely crystalline hafnia", "design": {"dopant": "Li", "codopant": "Ga", "share": 50}, "added_cations_1e14_per_cm2": {"Ga": 3.63, "Li": 3.63}, "method": "Learned potentials made this structure. NEP89 quenched the two films, and PET-MAD relaxed them, and then, with every mass set to 25 u, melted the middle of the stack at 5000 K, held it at 3200 K for 4.5 ps, cooled it to 1400 K in 9 ps and then to 100 K, and relaxed it. r²SCAN at 500 eV (PAW, Γ point, dipole correction) then relaxed it for up to 12 steps, towards 0.12 eV/Å. Atoms tagged 0 stayed where the potentials put them, and those tagged 2 moved as one body. The undoped stacks' and crystalline oxides' values were calculated beforehand in the DFT code, with the same PAW files. A threshold shift is the vacuum step of a blank, which is the same stack with a layer of HfO₂, less this stack's.", "check_against_measurements": "This method missed its check: for six elements, differences between mean shifts were 0.32 V off, where 0.25 was allowed and predicting no change gives 0.44. That supports a large change's direction, and not its size. The other quantities are unchecked. No measured shift was compared for Ga. No measured shift was compared for Li.", "limits": "There is no silicon channel, gate metal or fixed charge, and the layer was put at the interface by hand. The potentials have no explicit long-range electrostatics. PET-MAD's energies favour large dipoles more than r²SCAN's do, so it probably exaggerates differences between layers. The slab's free faces can set its gap. The melt's height is fixed by an assumed volume for each oxide, which the added thickness mostly repeats.", "note": "This is one small glass. Its step scatters from glass to glass by 0.6 to 1.2 V, depending on the layer, so only the mean of many is a prediction. A state's shares are as the DFT code divides it among the atoms, and another division would give other shares.", "zero_of_the_shifts": "The blank only adds HfO₂ to HfO₂, which should shift nothing, yet its vacuum step lies 0.26 ± 0.05 V from that of the stack with no layer, for an unknown cause. So the zero of these shifts is unsure by about that much, and those from the blank were mostly more negative than the measured ones.", "threshold_shift_of_all_cells_V": {"mean": -0.603, "standard_error": 0.082, "cells": 127, "mean_from_the_stack_with_no_layer": -0.336}, "r2SCAN": {"vacuum_step_hafnia_less_silica_eV": -0.103, "slab_gap_eV": 3.962, "highest_filled_state_shares": {"O": 0.93, "Si": 0.0, "Hf": 0.07, "Ga": 0.0, "Li": 0.0}, "lowest_empty_state_shares": {"O": 0.64, "Si": 0.26, "Hf": 0.05, "Ga": 0.03, "Li": 0.02}, "threshold_shift_V": -1.719, "largest_force_left_eV_per_angstrom": 0.042, "dopants": {"Ga": {"effective_coordination_number": 4.5, "oxygen_bond_angstrom": 1.903, "share_of_its_oxygens_on_Si": 0.39, "share_of_its_oxygens_on_Hf": 0.67}, "Li": {"effective_coordination_number": 3.34, "oxygen_bond_angstrom": 2.025, "share_of_its_oxygens_on_Si": 0.85, "share_of_its_oxygens_on_Hf": 0.31}}, "Si_O_Si_bridges": 41, "oxygens_on_one_Si": 14, "O_O_bonds": 0}, "structure_from_the_learned_potentials": {"cell_angstrom": [10.5, 10.5, 28.0], "elements": "O O Si O O O O O O Si Si Si Si O O Si O Si O O O Si Si O O Si O O Si O O O O Si O Si Si O O Si O O O O O O O O Si O O O Si O O O O Si Si Si Si O Si Si O O O O O Si O O Hf O O Hf O Hf Hf O O O Hf Hf O O Hf O Hf O Hf O O O Hf O Hf O O O O O Hf O O O O O O O O O O O O O O O O Hf O O Hf Hf O O O Hf O O Hf Hf O O O Hf O O Hf Hf O Hf Hf Hf Ga Li Li O O O Li Li O O Ga Ga O O Ga O", "tags": "1100100101001000111011101110101010011110011010010110010101100001001110102121212121212111222222121111122122221112111121111112112222112222122121221111111111111111", "positions_angstrom": [[3.148, 3.773, 11.901], [4.367, 8.705, 9.9], [0.344, 5.976, 6.206], [9.718, 9.804, 5.394], [5.156, 4.934, 13.472], [4.152, 6.838, 7.893], [7.251, 0.693, 5.278], [8.323, 3.79, 11.177], [0.529, 8.757, 7.513], [7.137, 10.145, 11.352], [0.458, 9.596, 8.885], [3.5, 6.407, 6.466], [4.729, 3.79, 12.403], [6.832, 5.11, 6.756], [0.654, 3.058, 7.937], [5.507, 4.121, 6.624], [6.979, 10.15, 9.74], [1.459, 9.341, 11.554], [7.819, 5.486, 9.162], [6.113, 8.684, 7.898], [1.396, 2.532, 10.324], [5.347, 3.027, 9.617], [8.243, 5.357, 10.754], [4.323, 5.068, 6.009], [0.667, 7.984, 11.891], [0.151, 0.426, 13.642], [5.024, 2.422, 13.197], [5.189, 3.599, 8.132], [0.355, 2.084, 9.196], [5.562, 2.706, 5.752], [7.23, 6.101, 11.755], [8.28, 10.356, 7.482], [6.467, 5.884, 19.083], [6.818, 10.139, 8.165], [4.544, 0.043, 5.362], [10.065, 4.98, 14.533], [2.822, 2.416, 11.047], [3.97, 2.128, 9.849], [9.684, 9.085, 9.683], [5.759, 1.071, 5.916], [3.595, 9.379, 7.513], [5.578, 10.006, 11.879], [6.774, 2.289, 9.621], [9.48, 6.137, 7.135], [0.834, 4.972, 13.594], [8.721, 3.647, 7.486], [3.735, 7.748, 5.504], [1.748, 9.505, 9.923], [0.486, 8.895, 5.879], [9.372, 1.981, 9.757], [9.609, 6.201, 10.942], [1.92, 6.02, 6.683], [4.563, 8.34, 8.317], [7.764, 1.118, 11.696], [1.916, 9.595, 5.434], [5.438, 4.003, 10.924], [0.292, 7.362, 5.309], [4.455, 8.871, 11.558], [8.866, 2.87, 14.69], [8.717, 0.44, 6.01], [3.476, 9.358, 5.884], [0.119, 4.393, 5.727], [10.071, 3.192, 6.721], [8.058, 2.305, 10.617], [9.642, 1.796, 6.009], [0.574, 0.648, 8.509], [2.965, 9.147, 12.13], [0.439, 0.033, 12.06], [2.926, 1.167, 11.999], [8.234, 5.179, 7.623], [7.983, 8.889, 11.923], [5.866, 0.78, 7.512], [6.699, 5.93, 21.195], [8.596, 2.063, 17.635], [4.95, 7.043, 20.904], [6.216, 6.567, 13.332], [6.697, 4.557, 22.667], [8.632, 3.801, 18.575], [1.451, 3.266, 22.295], [1.604, 0.873, 14.222], [3.2, 4.557, 22.666], [6.69, 3.194, 18.883], [8.45, 8.516, 22.291], [3.355, 6.966, 17.408], [1.452, 9.771, 20.708], [1.889, 0.406, 16.867], [10.133, 6.872, 17.22], [10.334, 5.909, 19.03], [3.198, 5.93, 21.192], [3.199, 9.807, 22.667], [10.2, 0.683, 21.191], [10.2, 4.559, 22.668], [3.2, 2.116, 22.721], [6.7, 7.366, 22.72], [1.508, 9.853, 18.588], [1.451, 4.521, 20.711], [5.351, 9.305, 15.73], [6.813, 0.161, 18.905], [4.904, 7.562, 12.361], [9.846, 6.374, 15.325], [9.533, 1.586, 13.877], [8.448, 4.521, 20.712], [8.45, 3.266, 22.294], [1.6, 5.898, 17.092], [10.2, 2.118, 22.719], [3.199, 7.366, 22.717], [4.95, 1.795, 20.904], [10.2, 7.369, 22.719], [4.767, 0.251, 17.188], [0.846, 8.532, 17.119], [5.447, 8.306, 17.621], [8.448, 9.771, 20.707], [3.909, 10.313, 14.662], [10.126, 10.481, 19.009], [8.447, 8.088, 17.845], [3.163, 0.561, 19.111], [8.449, 7.046, 20.903], [3.301, 5.711, 19.114], [4.977, 5.702, 17.011], [1.888, 9.59, 15.385], [3.312, 8.131, 15.762], [6.377, 7.466, 15.18], [3.44, 1.821, 17.019], [6.699, 0.68, 21.194], [0.053, 3.251, 18.723], [3.108, 3.31, 18.302], [10.199, 9.809, 22.66], [1.451, 8.516, 22.291], [4.949, 9.768, 20.71], [1.451, 1.798, 20.904], [6.826, 6.749, 17.335], [1.473, 4.532, 18.649], [4.951, 4.519, 20.709], [6.7, 2.116, 22.72], [6.7, 9.807, 22.666], [4.95, 8.514, 22.293], [0.064, 9.54, 14.503], [8.449, 1.797, 20.903], [3.199, 0.68, 21.195], [6.825, 1.518, 17.104], [1.449, 7.046, 20.902], [5.048, 4.29, 18.545], [10.199, 5.931, 21.195], [4.951, 3.265, 22.293], [8.438, 9.716, 18.784], [1.644, 3.521, 14.566], [3.264, 0.137, 9.232], [3.11, 8.508, 18.688], [8.664, 4.335, 13.865], [3.16, 2.582, 15.227], [0.752, 6.047, 12.112], [5.633, 3.243, 14.929], [6.939, 10.378, 15.899], [8.359, 5.385, 17.269], [4.702, 9.695, 18.784], [3.498, 1.392, 13.765], [10.17, 3.576, 15.514], [5.237, 2.84, 16.907], [9.446, 8.047, 11.163], [7.44, 2.544, 15.329]]}, "structure_after_r2SCAN": {"cell_angstrom": [10.5, 10.5, 28.0], "elements": "O O Si O O O O O O Si Si Si Si O O Si O Si O O O Si Si O O Si O O Si O O O O Si O Si Si O O Si O O O O O O O O Si O O O Si O O O O Si Si Si Si O Si Si O O O O O Si O O Hf O O Hf O Hf Hf O O O Hf Hf O O Hf O Hf O Hf O O O Hf O Hf O O O O O Hf O O O O O O O O O O O O O O O O Hf O O Hf Hf O O O Hf O O Hf Hf O O O Hf O O Hf Hf O Hf Hf Hf Ga Li Li O O O Li Li O O Ga Ga O O Ga O", "tags": "1100100101001000111011101110101010011110011010010110010101100001001110102121212121212111222222121111122122221112111121111112112222112222122121221111111111111111", "positions_angstrom": [[3.23, 3.754, 11.874], [4.376, 8.709, 9.898], [0.344, 5.976, 6.206], [9.718, 9.804, 5.394], [5.232, 4.94, 13.431], [4.152, 6.838, 7.893], [7.251, 0.693, 5.278], [8.336, 3.791, 11.167], [0.529, 8.757, 7.513], [7.162, 10.148, 11.345], [0.458, 9.596, 8.885], [3.5, 6.407, 6.466], [4.815, 3.799, 12.358], [6.832, 5.11, 6.756], [0.654, 3.058, 7.937], [5.507, 4.121, 6.624], [6.991, 10.155, 9.735], [1.492, 9.314, 11.534], [7.83, 5.483, 9.156], [6.113, 8.684, 7.898], [1.468, 2.515, 10.306], [5.398, 3.027, 9.604], [8.292, 5.351, 10.734], [4.323, 5.068, 6.009], [0.687, 7.966, 11.859], [0.317, 0.431, 13.628], [5.167, 2.423, 13.101], [5.189, 3.599, 8.132], [0.395, 2.082, 9.204], [5.562, 2.706, 5.752], [7.301, 6.132, 11.722], [8.28, 10.356, 7.482], [6.789, 5.867, 18.947], [6.818, 10.139, 8.165], [4.544, 0.043, 5.362], [10.306, 4.988, 14.418], [2.9, 2.399, 11.026], [4.035, 2.119, 9.821], [9.688, 9.077, 9.679], [5.759, 1.071, 5.916], [3.595, 9.379, 7.513], [5.601, 10.019, 11.862], [6.827, 2.296, 9.59], [9.48, 6.137, 7.135], [1.063, 4.933, 13.466], [8.721, 3.647, 7.486], [3.735, 7.748, 5.504], [1.765, 9.478, 9.9], [0.486, 8.895, 5.879], [9.422, 1.99, 9.784], [9.672, 6.175, 10.886], [1.92, 6.02, 6.683], [4.563, 8.34, 8.317], [7.79, 1.119, 11.688], [1.916, 9.595, 5.434], [5.492, 4.046, 10.87], [0.292, 7.362, 5.309], [4.489, 8.871, 11.559], [9.068, 2.91, 14.607], [8.717, 0.44, 6.01], [3.476, 9.358, 5.884], [0.119, 4.393, 5.727], [10.071, 3.192, 6.721], [8.09, 2.303, 10.614], [9.642, 1.796, 6.009], [0.574, 0.648, 8.509], [2.991, 9.112, 12.132], [0.53, 0.041, 12.032], [3.05, 1.133, 11.941], [8.234, 5.179, 7.623], [8.006, 8.886, 11.904], [5.866, 0.78, 7.512], [7.039, 5.899, 21.069], [8.914, 2.069, 17.451], [5.29, 7.012, 20.778], [6.288, 6.572, 13.296], [7.038, 4.526, 22.541], [8.962, 3.786, 18.436], [1.792, 3.235, 22.169], [1.779, 0.892, 14.171], [3.541, 4.526, 22.54], [7.021, 3.179, 18.734], [8.79, 8.485, 22.165], [3.666, 6.928, 17.267], [1.793, 9.74, 20.582], [2.212, 0.356, 16.758], [10.441, 6.84, 17.102], [10.663, 5.891, 18.911], [3.539, 5.899, 21.066], [3.539, 9.776, 22.541], [10.54, 0.652, 21.065], [10.54, 4.528, 22.542], [3.54, 2.085, 22.595], [7.04, 7.335, 22.594], [1.832, 9.816, 18.467], [1.791, 4.49, 20.585], [5.627, 9.331, 15.619], [7.165, 0.154, 18.77], [4.968, 7.562, 12.332], [10.149, 6.394, 15.196], [9.706, 1.601, 13.82], [8.788, 4.49, 20.586], [8.79, 3.235, 22.168], [1.913, 5.86, 16.957], [10.54, 2.087, 22.593], [3.539, 7.335, 22.591], [5.29, 1.764, 20.778], [10.54, 7.338, 22.593], [5.068, 0.223, 17.089], [1.158, 8.5, 17.013], [5.777, 8.299, 17.504], [8.788, 9.74, 20.581], [4.136, 10.319, 14.567], [10.461, 10.458, 18.887], [8.772, 8.076, 17.719], [3.485, 0.534, 18.991], [8.789, 7.015, 20.777], [3.632, 5.698, 18.979], [5.293, 5.678, 16.874], [2.142, 9.553, 15.276], [3.598, 8.113, 15.641], [6.624, 7.471, 15.08], [3.726, 1.794, 16.956], [7.04, 0.649, 21.068], [0.378, 3.236, 18.585], [3.423, 3.279, 18.246], [10.539, 9.778, 22.534], [1.791, 8.485, 22.165], [5.29, 9.737, 20.584], [1.791, 1.767, 20.778], [7.136, 6.745, 17.207], [1.8, 4.51, 18.533], [5.291, 4.488, 20.583], [7.041, 2.085, 22.594], [7.04, 9.776, 22.54], [5.29, 8.483, 22.167], [0.271, 9.533, 14.463], [8.79, 1.766, 20.777], [3.54, 0.65, 21.069], [7.122, 1.518, 16.994], [1.79, 7.015, 20.776], [5.365, 4.274, 18.427], [10.539, 5.9, 21.069], [5.291, 3.234, 22.167], [8.778, 9.706, 18.657], [1.806, 3.45, 14.525], [3.315, 0.127, 9.299], [3.434, 8.473, 18.555], [8.891, 4.371, 13.77], [3.382, 2.583, 15.177], [0.863, 6.021, 11.998], [5.784, 3.239, 14.87], [7.207, 10.405, 15.73], [8.692, 5.393, 17.144], [5.004, 9.651, 18.67], [3.656, 1.394, 13.705], [10.391, 3.598, 15.412], [5.503, 2.809, 16.816], [9.464, 8.021, 11.151], [7.628, 2.616, 15.226]]}, "run_times": ["melt and quench of 2 cells with the learned potential PET-MAD, 64 runs (160 atoms): 3,092 to 6,317 s each on 4 vCPUs (AMD EPYC, Intel Xeon).", "r²SCAN relaxation, 128 runs (160 atoms): 94 to 675 s each on 16 vCPUs (AMD EPYC, Intel Xeon).", "HSE06 single point, 4 runs (160 atoms): 408 to 799 s each on 16 vCPUs (AMD EPYC, Intel Xeon)."]}